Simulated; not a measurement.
{"formula": "GeSi3", "space_group": "P-4m2", "property": "self-trapping of a carrier as a small polaron", "of": {"carrier": "hole"}, "method": {"name": "r²SCAN supercell at one k-point, searched from several distortions in PBEsol, with the carrier's self-interaction avoided by taking its energy from an orbital of the distorted, neutral cell and its forces from a run with a twentieth of it", "program": "VASP 6.6.1, with our DFT code for the permittivities", "known_error": "In 34 cases in oxides and halides, of which only three were free holes, it agreed with measurement on whether a carrier traps itself."}, "notes": ["A starting distortion around a single atom was calculated for Si and Ge."], "values": {"trapping_energy_eV": 0.0}, "structure": {"cell": {"a": 3.885, "c": 5.493}, "sites": [["Ge", "1a", 0, 0, 0], ["Si", "1c", 0.5, 0.5, 0.5], ["Si", "2g", 0, 0.5, 0.2549]], "relaxed_in": "r²SCAN", "starting_structure": "an ordered model of a disordered alloy, made by putting other elements into a structure from the Materials Project or the Crystallography Open Database and relaxing it with the learned potential PET-OMat"}, "ground_state": {"method": "r²SCAN", "program": "our DFT code", "energy_above_hull_meV_per_atom": 8, "magnetic_order": "none"}, "notes_on_the_results": {"notes": ["The supercell has 48 atoms, and its images lie 10.3 Å apart. In that cell, at one mean-value k-point, away from Γ, VASP relaxed five starting distortions with PBEsol, in which none bound the hole, and then the likeliest of them with r²SCAN. In r²SCAN, at that k-point, the undistorted cell's highest filled orbital is 62% on Si and 38% on Ge, counting only what lies within spheres about the atoms.", "No self-trapped hole was found. From the likeliest starting structure it spread too far to count as localised in both functionals, even when the forces that it exerts on the atoms were artificially increased. So the trapping energy is given as 0. A large polaron, wider than the cell, isn't ruled out.", "The remaining notes are on the crystal's structure and ground state.", "At its size, the gap in r²SCAN is typically 20 to 40% too narrow, by our tests, and can be under half the real one."]}, "run_times": {"this_property": ["Our DFT code, r²SCAN single point (4 atoms, 108 k-points): 3 s on 4 vCPUs (AMD EPYC).", "Our DFT code, r²SCAN DFPT Γ-point phonons, permittivity and Born charges with their ground state (4 atoms, 256 k-points, 1,372-point k-mesh for the density and further k-points of its own for the field's response): 28 s on 4 vCPUs (AMD EPYC)."]}}